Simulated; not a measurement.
{"formula": "CoRh2Pt", "space_group": "P4/mmm", "property": "relaxed structure and formation energy", "method": {"name": "r²SCAN", "program": "dft", "known_error": "On magnetic metals in our tests, it missed measured formation enthalpies by 0.08 eV per atom and volumes by 2% on average. Its competing phases and elements may have used any of our builds. Put on one zero, their energies agreed within 0.13 meV per atom in nine of ten, but about one magnetic run in fifty ended in another state."}, "notes": ["A learned potential took the relaxation's first steps, and DFT finished it. No distortion of lower symmetry was looked for, except any that an order of spins or orbitals brings, so the crystal may be unstable against one.", "The values with spin–orbit coupling rest on a further run, with no atom moved and the spins started along c. All the others leave it out.", "The hull is built from a list of measured and predicted phases of these elements, in the same method. Most of those were relaxed by a learned potential and then loosely by DFT, which in a few left the potential's cell as it was.", "In our tests the cohesive energies of 22 transition metals missed by 0.4 eV per atom on average, and a compound carries its elements' errors in proportion.", "The states at the Fermi level are averaged over about 0.1 eV.", "The formation energy is relative to ferromagnetic fcc Co (lower in r²SCAN than its usual form), fcc Rh and fcc Pt.", "Our list of phases has no other structure of this formula, so none was compared.", "r²SCAN puts the magnetic metals Cr, Fe and Co too low in energy beside many of their compounds, so one that has been made can seem unstable, most of all where that element is among its competing phases. In our tests, the formation energies of CoSb, Co₂P, Zr₂Co, HfCo₂, FeGe, FeSi and Cr₃Si lay about 0.1 to 0.2 eV per atom above measured ones, but those of Pt's alloys with Cr or Fe (CrPt₃, FePt, FePt₃ and Fe₃Pt) lay about as far below.", "r²SCAN can give a metal moments that are too large, or that the real one lacks, and can choose the wrong order."], "values": {"formation_energy_eV_per_atom": -0.064, "energy_above_hull_meV_per_atom": 5, "cohesive_energy_eV_per_atom": 5.39, "band_gap_eV": 0.0, "states_at_fermi_level_per_eV_per_atom": 0.81, "unenhanced_sommerfeld_coefficient_mJ_per_K2_per_mol_of_atoms": 1.91, "density_g_per_cm3": 13.96, "volume_Å3_per_atom": 13.67, "magnetic_order": "ferromagnetic", "kind_of_order_is_decided_in_this_method": true, "net_moment_μB_per_formula_unit": 3.45, "formation_energy_with_spin_orbit_eV_per_atom": -0.062, "band_gap_with_spin_orbit_eV": 0.0, "states_at_fermi_level_with_spin_orbit_per_eV_per_atom": 0.8, "dimensions_of_bonding": 3, "is_polar": false, "nearest_neighbours_Å": {"Co–Rh": 2.67, "Rh–Pt": 2.67}, "neighbours": {"Co": "8 Rh at 2.67 Å and 4 Pt at 2.70 Å [cuboctahedron]", "Rh": "4 Co at 2.67 Å, 4 Pt at 2.67 Å and 4 Rh at 2.70 Å [cuboctahedron]", "Pt": "8 Rh at 2.67 Å and 4 Co at 2.70 Å [cuboctahedron]"}, "shortest_distances_of_other_pairs_Å": {"Co–Co": 3.74, "Pt–Pt": 3.74}, "lowest_mixture_of_other_formulas": [{"formula": "Rh", "share_of_atoms": 0.5}, {"formula": "CoPt2", "space_group": "I4/mmm", "share_of_atoms": 0.3, "formation_energy_eV_per_atom": -0.152, "structure_is_from": "Alexandria"}, {"formula": "Co3Pt", "space_group": "P6_3/mmc", "share_of_atoms": 0.2, "formation_energy_eV_per_atom": -0.117, "structure_is_from": "the Materials Project"}], "energy_above_that_mixture_meV_per_atom": 5}, "structure": {"cell": {"a": 3.825, "c": 3.738}, "sites": [["Co", "1a", 0, 0, 0], ["Rh", "2e", 0, 0.5, 0.5], ["Pt", "1c", 0.5, 0.5, 0]], "relaxed_in": "r²SCAN", "before_relaxation": {"source": "a calculated one from the Alexandria database", "space_group": "P4/mmm", "cell": {"a": 3.819, "c": 3.816}, "sites": [["Co", "1a", 0, 0, 0], ["Rh", "2e", 0, 0.5, 0.5], ["Pt", "1c", 0.5, 0.5, 0]]}}, "run_times": {"relaxation_and_ground_state": ["The learned potential PET-OMat, first guess at the structure, which DFT may not use (4 atoms): 7 s on 4 vCPUs (Intel Xeon).", "r²SCAN single point, 11 runs: from 5 s (4 atoms, 800 k-points, light settings) to 23 s (8 atoms, 432 k-points, spin-polarised, light settings) on 4 vCPUs (AMD EPYC), summing to 2.6 min.", "r²SCAN single point, 2 runs (spin-polarised): 13 s (8 atoms, 800 k-points) and 22 s (16 atoms, 224 k-points, light settings) on 16 vCPUs (AMD EPYC).", "r²SCAN relaxation (4 atoms, 686 k-points, spin-polarised, 5 steps): 20 s on 4 vCPUs (AMD EPYC).", "r²SCAN relaxation, 3 runs (spin-polarised, 5 steps): from 13 s (8 atoms, 384 k-points) to 21 s (4 atoms, 3,744 k-points) on 16 vCPUs (AMD EPYC), summing to 52 s.", "r²SCAN single point with band energies (4 atoms, 3,744 k-points, bands at 322 k-points, spin-polarised): 15 s on 16 vCPUs (AMD EPYC).", "r²SCAN single point with density of states (4 atoms, 2,662 k-points, spin-polarised): 42 s on 4 vCPUs (AMD EPYC).", "r²SCAN+SOC single point with density of states (4 atoms, 2,662 k-points): 27 s on 16 vCPUs (AMD EPYC).", "Together these used 49 vCPU-minutes."]}}